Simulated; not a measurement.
{"formula": "YTi4Ir5", "space_group": "P4/mmm", "property": "electric field gradients and quadrupole couplings", "method": {"name": "r²SCAN", "program": "our DFT code", "known_error": "In our tests on 74 crystals, none a known magnet or with a U, 83 quadrupole couplings lay typically 10% from the measured ones, but small ones can be far off, and in four salts with nearly degenerate d orbitals Fe's Mössbauer splittings were mostly 1.6 to 3 times too large."}, "notes": ["The gradients are for atoms at rest. Vzz is the tensor's principal value of largest size. A coupling is the size of eQVzz/h, for the isotope's tabulated quadrupole moment Q (Stone, IAEA, INDC(NDS)-0833, 2021). A site's number counts its element's sites in the structure's order. The gradients are calculated with harder PAW data than usual, which can change the gradients at elements other than Ir by about a tenth.", "Spin–orbit coupling is left out, which can move the gradients at and beside Ir. In our tests it moved some heavy elements' by next to nothing, and Bi's in Bi₂Se₃ by over half."], "caution": "Some of these results are doubtful; see the notes after them.", "values": {"sites": {"Y": {"Vzz_1e21_V_per_m2": -11.5, "asymmetry": 0.0}, "Ti1": {"Vzz_1e21_V_per_m2": 1.26, "asymmetry": 0.0, "isotope": "49Ti", "quadrupole_coupling_size_MHz": 7.55, "highest_NQR_line_MHz": 1.62}, "Ti2": {"Vzz_1e21_V_per_m2": 0.63, "asymmetry": 0.0, "isotope": "49Ti", "quadrupole_coupling_size_MHz": 3.74, "highest_NQR_line_MHz": 0.802}}}, "structure": {"cell": {"a": 3.096, "c": 16.588}, "sites": [["Y", "1a", 0, 0, 0], ["Ti", "2g", 0, 0, 0.2164], ["Ti", "2g", 0, 0, 0.4069], ["Ir", "1d", 0.5, 0.5, 0.5], ["Ir", "2h", 0.5, 0.5, 0.1318], ["Ir", "2h", 0.5, 0.5, 0.3159]], "relaxed_in": "r²SCAN", "starting_structure": "a calculated one from the Alexandria database"}, "ground_state": {"method": "r²SCAN", "program": "our DFT code", "energy_above_hull_meV_per_atom": 62, "magnetic_order": "ferromagnetic", "kind_of_order_is_decided_in_this_method": false}, "notes_on_the_results": {"notes": ["The run for the nuclei lost most of the crystal's weak moments, so its values aren't those of the magnetic state.", "At Ir1, a coarser mesh of k-points changes the gradient by 8%.", "By Löwdin's projections, Ir1's d orbitals hold 8.02 electrons, and dxy + dx²−y² − (dxz + dyz)/2 − dz² is +0.03, with z along the axis of Vzz; Ir2's d orbitals hold 8.00 electrons, and dxy + dx²−y² − (dxz + dyz)/2 − dz² is −0.15, with z along the axis of Vzz; Ir3's d orbitals hold 8.02 electrons, and dxy + dx²−y² − (dxz + dyz)/2 − dz² is +0.01, with z along the axis of Vzz. These counts move charge from anions to cations, so they compare only between sites with like neighbours, and to about 0.03 electron. A positive imbalance makes Vzz more positive, but uneven p orbitals, which aren't counted, often outweigh it.", "The gradient at Ir1, Ir2 and Ir3 is less sure than the known error says. In our repeats of gradients over 0.3 × 10²¹ V/m² that passed our other checks, our DFT code's and VASP's sizes differed by over a quarter at 17 of 48 sites of Ni and 12 of 44 of Ir, against 4% of all others.", "At Y, Ti1 and Ti2, a coarser mesh of k-points may change the gradient by up to a quarter, or by 0.04 × 10²¹ V/m² where it is small.", "The remaining notes are on the crystal's structure and ground state.", "The magnetic order is undecided, since the lowest states are too close to rank with confidence. DFT often gives a metal weak moments that the real one lacks, so this one's may not be real.", "Spin–orbit coupling takes the ground state's largest spin moment from 0.25 to 0.16 μB."]}, "run_times": {"this_property": ["Our DFT code, r²SCAN single point with electric field gradients (10 atoms, 2,646 k-points, spin-polarised, 800 eV cutoff): 18 min on 16 vCPUs (Intel Xeon).", "Our DFT code, r²SCAN single point with electric field gradients (10 atoms, 1,156 k-points, spin-polarised, 800 eV cutoff): 17 min on 32 vCPUs (Intel Xeon).", "Our DFT code, r²SCAN single point with electric field gradients, with its SCF unconverged, 2 runs (10 atoms, 1,156 k-points, spin-polarised, 800 eV cutoff): 20 to 31 min each on 16 vCPUs (Intel Xeon).", "Our DFT code, r²SCAN single point (10 atoms, 512 k-points, spin-polarised): 3.6 min on 4 vCPUs (Intel Xeon).", "Together these used 27 vCPU-hours."]}}